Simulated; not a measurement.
{"formula": "PbS", "space_group": "Fm-3m", "property": "a dopant's or impurity's charge states, levels and formation energy", "of": {"defect": "interstitial Mg"}, "series": ["Guests between the atoms in PbS (Fm-3m)", "Mg between the atoms in different crystals"], "results": {"r²SCAN+rVV10": {"method": {"name": "r²SCAN+rVV10 supercell at one k-point, searched from several starting structures in PBEsol, corrected for its size, and set against HSE06's band edges, with the energies of the states that are stable or nearly so from a larger supercell of 128 atoms at four k-points", "program": "VASP 6.6.1 for the supercells and the alignment of the band edges, and our DFT code for the host's permittivities, gap in HSE06 and competing phases, with our own scripts for the search, the relaxations and the size correction", "known_error": "As it's run here, against 10 measured levels of interstitials (all in Si or Ge), this method was 0.08 eV off on average, or 7% of the gap (18% at worst), where guessing mid-gap is 27% off. Any that it didn't find in the gap (2) count as at its edge. That passed our mark. For impurities of all sorts it missed our pass mark in Ge, since it lacked over a fifth of the levels and it often mistook the change from one guest to another: 29 levels were 24% of the gap off on average, and mostly too high. The tests of the method as it's run here weren't blind: the calculation, and our rules for which values count, were refined after results on those cases had been seen, though nothing was fitted to them. Formation energies were checked only for 8 interstitial 3d metals in Si, and were 0.43 eV (16%) from measured ones on average, and mostly too low.", "formation_energies": "They are VASP's, all raised by 0.01 eV, which is our DFT code's difference from it on single points at a charge of +2, each with its own elements. That is because VASP's PAW files here are lighter."}, "values": {"host_band_gap_in_HSE06_eV": 0.8, "stable_charges": [2, 1, 0], "further_charges_may_be_stable": true, "transition_levels": [{"charges": "+2/+1", "rests_on": "a hydrogen-like model with r²SCAN's band mass", "above_valence_band_eV": 0.8, "below_conduction_band_eV": 0.0, "kind": "shallow donor"}, {"charges": "+1/0", "rests_on": "a hydrogen-like model with r²SCAN's band mass", "above_valence_band_eV": 0.8, "below_conduction_band_eV": 0.0, "kind": "shallow donor"}], "formation_energy_with_fermi_level_at_valence_band_top_eV": {"+2": 0.7, "+1": 1.5, "0": 2.31}, "formation_energy_with_fermi_level_in_mid_gap_eV": 1.51, "growth_for_these_energies": {"favours_the_defect": "most", "chemical_potentials_from_elements_at_0_K_eV": {"Mg": -2.06}, "in_equilibrium_with": ["elemental Pb", "solid MgS from the Materials Project"]}}, "bader_charges": {"method": "Bader's partition of r²SCAN+rVV10's density in our DFT code, on VASP's structures and spins, in units of e. They are usually much smaller than formal charges.", "by_the_cell's_charge": {"+2": {"guest": 1.66, "nearest_neighbours": [{"element": "Pb", "count": 4, "mean_charge": 0.98, "in_the_perfect_crystal": 1.06}, {"element": "S", "count": 4, "mean_charge": -1.19, "in_the_perfect_crystal": -1.06}]}}}, "second_code": {"method": "Our DFT code repeated the stable states in r²SCAN+rVV10 as single points on VASP's structures and spins, with its own PAW files and its own energies of the elements. It then searched each for a lower electronic state, with the spin free and the atoms held. The structures, the band edges, any change in a larger supercell and any hydrogen-like estimate are taken from the first calculation, so those aren't checked.", "formation_energy_from_the_elements_in_mid_gap": {"VASP_eV": -0.56, "dft_eV": -0.55, "difference_as_percent": 1.8}, "search_by_charge": {"+2": "It found no state more than 0.05 eV lower."}}}, "HSE06": {"method": {"name": "HSE06 supercell at one k-point, with the atoms relaxed from where r²SCAN+rVV10 left them after a search in PBEsol, and corrected for its size, with r²SCAN+rVV10's changes of energy in a larger supercell of 128 atoms at four k-points", "program": "Our DFT code, after the semilocal runs in VASP 6.6.1, with our own scripts for the search, the relaxations and the size correction", "known_error": "As it's run here, against 9 measured levels of interstitials (all in Si or Ge), this method was 0.13 eV off on average, or 12% of the gap (28% at worst), where guessing mid-gap is 26% off. Any that it didn't find in the gap (2) count as at its edge. That missed our pass mark, since it lacked over a fifth of the levels. It gave no value for 1 more. For impurities of all sorts it missed our pass mark in Ge, since it lacked over a fifth of the levels and it often mistook the change from one guest to another: 30 levels were 24% of the gap off on average, and mostly too high. The tests of the method as it's run here weren't blind: the calculation, and our rules for which values count, were refined after results on those cases had been seen, though nothing was fitted to them."}, "values": {"host_band_gap_eV": 0.8, "stable_charges": [2, 1, 0], "further_charges_may_be_stable": true, "transition_levels": [{"charges": "+2/+1", "rests_on": "a hydrogen-like model with r²SCAN's band mass", "above_valence_band_eV": 0.8, "below_conduction_band_eV": 0.0, "kind": "shallow donor"}, {"charges": "+1/0", "rests_on": "a hydrogen-like model with r²SCAN's band mass", "above_valence_band_eV": 0.8, "below_conduction_band_eV": 0.0, "kind": "shallow donor"}]}}, "DD-RSH-CAM": {"method": {"name": "DD-RSH-CAM supercell at one k-point, with the atoms relaxed from where r²SCAN+rVV10 left them after a search in PBEsol, and corrected for its size, with r²SCAN+rVV10's changes of energy in a larger supercell of 128 atoms at four k-points", "program": "Our DFT code, after the semilocal runs in VASP 6.6.1, with our own scripts for the search, the relaxations and the size correction", "known_error": "As it's run here, against 9 measured levels of interstitials (all in Si or Ge), this method was 0.23 eV off on average, or 20% of the gap (54% at worst), and mostly too high, where guessing mid-gap is 26% off. Any that it didn't find in the gap (2) count as at its edge. That missed our pass mark, since it lacked over a fifth of the levels. It gave no value for 1 more. For impurities of all sorts it missed our pass mark in Ge, since it lacked over a fifth of the levels and it often mistook the change from one guest to another: 30 levels were 23% of the gap off on average, and mostly too high. The tests of the method as it's run here weren't blind: the calculation, and our rules for which values count, were refined after results on those cases had been seen, though nothing was fitted to them."}, "values": {"host_band_gap_eV": 0.59, "stable_charges": [2, 1, 0], "further_charges_may_be_stable": true, "transition_levels": [{"charges": "+2/+1", "rests_on": "a hydrogen-like model with r²SCAN's band mass", "above_valence_band_eV": 0.59, "below_conduction_band_eV": 0.0, "kind": "shallow donor"}, {"charges": "+1/0", "rests_on": "a hydrogen-like model with r²SCAN's band mass", "above_valence_band_eV": 0.59, "below_conduction_band_eV": 0.0, "kind": "shallow donor"}]}}}, "agreement": "The functionals r²SCAN+rVV10, HSE06 and DD-RSH-CAM agree that this defect can turn positive (a donor level), and that it is stable at a charge of +2, +1 and 0. A level counts here however deep it is, and needn't dope the crystal. Further charges may be stable in each. Of the levels that can be compared, (+2/+1) differs most: r²SCAN+rVV10, HSE06 and DD-RSH-CAM make it shallow by the same hydrogen-like model, and differ by under 1% of the gap. These results aren't independent: the hybrids start from r²SCAN+rVV10's structures and spins, or from each other's, and try no other charge, and r²SCAN+rVV10 takes HSE06's band edges.", "formation_energy_from_the_elements_in_mid_gap": {"about": "The guest comes from its element at 0 K, and any atom that it replaces returns to its own, so no compound limits their chemical potentials. The Fermi level is in the middle of HSE06's gap, and each method has its own lowest charge there. The elements have r²SCAN's structures and magnetic orders in each method, but for weak moments and moves worth under 0.05 eV, and any change that r²SCAN found in a larger supercell is added in each. Unless it's noted otherwise, the r²SCAN and rev-vdW-DF2 values are VASP's, shifted by our DFT code's difference from it on single points in r²SCAN. The HSE06 value comes from the same code and supercells as its levels, with no dispersion forces. The rev-vdW-DF2 value comes from single points in VASP on r²SCAN's structures and spins, at each charge within 0.5 eV of the lowest in r²SCAN. HSE06's and rev-vdW-DF2's formation energies haven't been checked against measurements.", "r²SCAN+rVV10": {"program": "VASP, shifted towards our DFT code", "charge": 2, "energy_eV": -0.55}, "HSE06": {"program": "our DFT code", "charge": 2, "energy_eV": -0.51, "by_charge_with_fermi_level_at_valence_band_top_eV": {"+2": -1.31}}, "rev-vdW-DF2": {"program": "VASP, shifted towards our DFT code", "charge": 2, "energy_eV": -0.33}, "agreement": {"on_the_sign": "they agree", "spread_eV": 0.22, "spread_as_percent_of_the_mean_size": 47}}, "explaining_quantities": {"about": "These are for the first supercell, and the charges that came out stable, except those whose energy is only an estimate. Each functional relaxes from the last one's structure, and stops once it's predicted to gain under 8 meV more (16 in r²SCAN, after its first step), so distances may be a few hundredths of an Å off its own minimum, or still the last one's. One k-point can split bonds that should be equal, by as much as 6% for a soft centre in a narrow gap, and so a splitting of that size doesn't show a real distortion. A guest's move off its site may be false too. Orbitals are Kohn–Sham ones at the supercell's one k-point, which misses the band edges, and count from that functional's own valence-band top with no correction for the cell's charge, so they aren't transition levels. The nearest atoms needn't all be bonded.", "host_band_edges_on_r²SCAN+rVV10's_structure_with_the_mean_potentials_aligned": {"r²SCAN+rVV10": {"valence_band_top_eV": 0.0, "conduction_band_bottom_eV": 0.6}, "HSE06": {"valence_band_top_eV": -0.15, "conduction_band_bottom_eV": 0.66}}, "host_static_permittivity_in_r²SCAN_principal_values": [217.1, 217.1, 217.1], "r²SCAN+rVV10": {"moments_and_shares": "within VASP's atomic spheres", "by_charge": {"+2": {"no_atom_moved_in_this_functional": true, "nearest_atoms_Å": {"S": [2.47, 2.47, 2.48, 2.48], "Pb": [2.99, 2.99, 3.0, 3.0]}, "largest_move_of_a_host_atom_Å": 0.43, "the_cell's_moment_μB": 0, "highest_filled_orbital": {"eV": -0.4, "percent_on_the_guest": 0}, "lowest_empty_orbital": {"eV": 0.8, "percent_on_the_guest": 1}}}}, "HSE06": {"moments_and_shares": "Hirshfeld's and Voronoi's, in our DFT code", "by_charge": {"+2": {"nearest_atoms_Å": {"S": [2.46, 2.46, 2.47, 2.47], "Pb": [2.99, 2.99, 3.0, 3.0]}, "largest_move_of_a_host_atom_Å": 0.43, "the_cell's_moment_μB": 0, "highest_filled_orbital": {"eV": -0.44, "percent_on_the_guest": 0}, "lowest_empty_orbital": {"eV": 1.04, "percent_on_the_guest": 2}}}}, "DD-RSH-CAM": {"moments_and_shares": "Hirshfeld's and Voronoi's, in our DFT code", "by_charge": {"+2": {"nearest_atoms_Å": {"S": [2.45, 2.45, 2.46, 2.46], "Pb": [2.99, 2.99, 2.99, 2.99]}, "largest_move_of_a_host_atom_Å": 0.43, "the_cell's_moment_μB": 0, "highest_filled_orbital": {"eV": -0.47, "percent_on_the_guest": 0}, "lowest_empty_orbital": {"eV": 0.85, "percent_on_the_guest": 2}}}}}, "structure": {"host": {"relaxed_in": "r²SCAN+rVV10", "relaxed_by": "our DFT code", "cell": {"a": 5.942}, "sites": [["Pb", "4a", 0, 0, 0], ["S", "4b", 0.5, 0.5, 0.5]], "starting_structure": "a measured one from the Crystallography Open Database"}, "defect_in_r²SCAN+rVV10": {"supercell_vectors_Å": [[8.913, 0.0, -8.913], [0.0, 8.913, -8.913], [8.913, 8.913, 0.0]], "the_16_nearest_atoms_from_the_guest_by_charge_Å": {"+2": [["S", 1.44, 1.38, -1.45], ["S", -1.45, 1.38, 1.44], ["S", 1.43, -1.42, 1.43], ["S", -1.43, -1.42, -1.44], ["Pb", 1.73, 1.71, 1.73], ["Pb", -1.74, 1.71, -1.73], ["Pb", 1.71, -1.76, -1.72], ["Pb", -1.72, -1.76, 1.71], ["Pb", 1.49, 4.41, -1.49], ["Pb", -1.49, 4.42, 1.48], ["Pb", 4.44, 1.46, -1.5], ["Pb", -1.5, 1.46, 4.45], ["Pb", 1.5, 1.47, -4.45], ["Pb", -4.45, 1.47, 1.5], ["Pb", 4.45, -1.52, 1.49], ["Pb", 1.49, -1.52, 4.45]]}}}, "notes": {"on all the methods": ["Charges from +2 to 0 were calculated, in a supercell of 54 atoms whose images lie 12.6 Å apart. There, at one mean-value k-point, away from Γ, VASP relaxed 21 defect structures with PBEsol, and then, with r²SCAN+rVV10, the best at each charge that the defect held. A relaxation stops, often at its first step in the second functional, once it is predicted to gain under 4 meV more in the first or 8 meV in the second (16 after its first step), and that gain is counted. One that runs out of steps may have up to 50 meV left. The size correction (after Kumagai and Oba) uses a static permittivity of over 200. Of the structures in PBEsol, 16 began from random places, at a charge of +2. An earlier best structure at each such charge was also relaxed further in PBEsol, towards a tolerance of 0.2 meV. Where PBEsol left other forms near the best there, the lowest few were relaxed in r²SCAN+rVV10 too. That stage found no clearly lower state that is counted.", "No run was made at a negative charge, since the search stops where PBEsol shows no level of the defect's own for more electrons, so such a state isn't ruled out.", "Only its likeliest places and some random ones were calculated, so a lower one may have been missed.", "A guest that takes a host atom's site, and leaves that atom between the others, can count as this defect too, but the search often misses such forms. The values aren't compared with those of the two as separate defects, which may cost less.", "Only the nearest neighbours are listed, so longer bonds may be left out.", "Every value leaves out spin–orbit coupling, which in r²SCAN+rVV10 narrows the host's gap by 0.48 eV (82%).", "The host was relaxed with its symmetry kept. On a coarser k-mesh that both codes took, VASP's gap with the supercell's PAW files differs from our DFT code's in HSE06 by +0.011 eV (+1.4%), and in DD-RSH-CAM by +0.051 eV (+8.7%). The conduction-band bottom is set by our DFT code's gap, so depths below it from VASP's cells would change by as much against VASP's own.", "DD-RSH-CAM's share of exact exchange comes from the electronic permittivity in r²SCAN, and wasn't made self-consistent. Fitted to the screening in the random-phase approximation on r²SCAN's bands, its inverse range is 1.22 Å⁻¹.", "Spin–orbit coupling closes the host's gap in r²SCAN, or nearly does, and may invert its bands, so that gap's change may understate how far the edges move.", "The search can still miss a lower structure. In 91 settled defects of a random sample, twelve further random starting structures at each charge that they held lowered the least energy at some Fermi level by over 0.1 eV in 11, in r²SCAN's first supercell. The median of those falls was 0.4 eV (17% of the gap), and the largest 1.9 eV. Counting unstable charges too, 27 of 424 states fell by over 0.1 eV. This record's search had one more round than was tested there, and how often that still misses a structure wasn't measured.", "To scale any error here, 0.1 eV is 12% of this crystal's gap in HSE06. The tests and other runs of ours that the methods' notes cite mostly used earlier builds of the programs."], "on r²SCAN+rVV10": ["Aligned by the mean electrostatic potential, HSE06's valence-band top lies 0.15 eV below r²SCAN+rVV10's, and its conduction-band bottom 0.06 eV above r²SCAN+rVV10's, whose gap is 0.60 eV with the supercell's settings. Unless it is said below, a deep level stays put while those edges move, so its depth changes by that edge's shift.", "With r²SCAN+rVV10, VASP also relaxed the states that are stable or nearly so in a larger supercell, of 128 atoms whose images lie 16.8 Å apart, and corrected them likewise. That changed their energies by −0.11 eV at +2. In that cell they and the perfect crystal were last relaxed with four k-points in place of one, which by itself changed their energies by up to 0.01 eV. The results include those changes, while the structures are the first cell's. Any other charge takes the change of the nearest one that was repeated. Counting from the valence-band top, the first cell alone gave (+2/+1) shallow, under 0.01 eV from the conduction-band bottom by a hydrogen-like model; (+1/0) shallow, under 0.01 eV from the conduction-band bottom by a hydrogen-like model. A still larger cell might move the formation energy by up to as much again, either way.", "The level (+2/+1) is shallow: no deeper state of its electron was found by a search that began in PBEsol, and a hydrogen-like model with a calculated band mass of 0.19 free-electron masses binds it by under 0.01 eV. The level (+1/0) is shallow: no deeper state of its electron was found by a search that began in PBEsol, and a hydrogen-like model with a calculated band mass of 0.19 free-electron masses binds it by under 0.01 eV.", "At a charge of +2, it has 4 S at 2.47 Å and 4 Pb at 2.99 Å.", "From its element at 0 K, whatever else that would form, it costs 2.06 eV less.", "The chemical potentials rest on energies at 0 K in r²SCAN+rVV10, by our DFT code, of the elements, the host and any competing phases, each relaxed within its symmetry and searched for lower magnetic states in small cells. Those phases were picked from lists of known and predicted crystals by earlier calculations and learned potentials' estimates, so one may have been missed. Unmeasured cells that seem to be only the host with a little of the guest weren't counted."], "on HSE06": ["Our DFT code then relaxed the perfect cell and two of the defect's structures in HSE06, on the same lattice but without dispersion forces. The perfect cell's atoms hardly moved. The valence-band top is the perfect cell's highest level, moved by HSE06's step from its k-point to the true top, and the gap of 0.8 eV is HSE06's by our DFT code.", "At each structure's end our DFT code searched for a lower electronic state, with the net spin free. The atoms were held in that search, so it can miss a state that is lower only once they have moved. For the states that count it found none more than 0.03 eV lower.", "With r²SCAN+rVV10, VASP also relaxed the states that are stable or nearly so in a larger supercell, of 128 atoms whose images lie 16.8 Å apart, and corrected them likewise. That changed their energies by −0.11 eV at +2. In that cell they and the perfect crystal were last relaxed with four k-points in place of one, which by itself changed their energies by up to 0.01 eV. HSE06 wasn't run in that cell, and its energies at those charges are given the same changes. Any other charge takes the change of the nearest one that was repeated.", "As the Fermi level rises through the gap, the defect's charge goes from +2 to +1, then 0. (+2/+1) is shallow: no deeper state of its electron was found, and a hydrogen-like model with a calculated band mass of 0.19 free-electron masses binds it by under 0.01 eV. (+1/0) is shallow: no deeper state of its electron was found, and a hydrogen-like model with a calculated band mass of 0.19 free-electron masses binds it by under 0.01 eV. No negative state was found to be stable in the gap.", "Counting from the valence-band top, the study from r²SCAN+rVV10's energies, in the same gap, has (+2/+1) shallow, under 0.01 eV from the conduction-band bottom by a hydrogen-like model; (+1/0) shallow, under 0.01 eV from the conduction-band bottom by a hydrogen-like model.", "At a charge of +2, it has 4 S at 2.46 Å and 4 Pb at 2.99 Å.", "The defect's own relaxation in HSE06 gained 0.01 eV at +2 and 0.01 eV at +1.", "A shallow level's depth isn't the hybrid's own, since the model takes the mass and permittivity that the study in r²SCAN used."], "on DD-RSH-CAM": ["Our DFT code then relaxed the perfect cell and two of the defect's structures in DD-RSH-CAM, on the same lattice but without dispersion forces. The perfect cell's atoms hardly moved. The valence-band top is the perfect cell's highest level, moved by DD-RSH-CAM's step from its k-point to the true top, and the gap of 0.6 eV is DD-RSH-CAM's by our DFT code. DD-RSH-CAM's share of exact exchange falls from 100% at short range to 7% at long range, which is the inverse of the crystal's electronic permittivity, and is half way between at 0.4 Å.", "At each structure's end our DFT code searched for a lower electronic state, with the net spin free. The atoms were held in that search, so it can miss a state that is lower only once they have moved. For the states that count it found none more than 0.03 eV lower.", "With r²SCAN+rVV10, VASP also relaxed the states that are stable or nearly so in a larger supercell, of 128 atoms whose images lie 16.8 Å apart, and corrected them likewise. That changed their energies by −0.11 eV at +2. In that cell they and the perfect crystal were last relaxed with four k-points in place of one, which by itself changed their energies by up to 0.01 eV. DD-RSH-CAM wasn't run in that cell, and its energies at those charges are given the same changes. Any other charge takes the change of the nearest one that was repeated.", "As the Fermi level rises through the gap, the defect's charge goes from +2 to +1, then 0. (+2/+1) is shallow: no deeper state of its electron was found, and a hydrogen-like model with a calculated band mass of 0.19 free-electron masses binds it by under 0.01 eV. (+1/0) is shallow: no deeper state of its electron was found, and a hydrogen-like model with a calculated band mass of 0.19 free-electron masses binds it by under 0.01 eV. No negative state was found to be stable in the gap.", "Counting from the valence-band top, the study from r²SCAN+rVV10's energies, in HSE06's gap of 0.8 eV, has (+2/+1) shallow, under 0.01 eV from the conduction-band bottom by a hydrogen-like model; (+1/0) shallow, under 0.01 eV from the conduction-band bottom by a hydrogen-like model.", "At a charge of +2, it has 4 S at 2.46 Å and 2 Pb at 2.99 Å.", "In DD-RSH-CAM some of the charge is in a band at a charge of +1, so that state is left out.", "The defect's own relaxation in DD-RSH-CAM gained 0.01 eV at +2.", "These further numbers aren't settled. A state at a charge of +1 isn't counted, since some of the charge is in a band. If it is counted, then by DD-RSH-CAM's own states, at +2 and +1, (+2/+1) lies 0.09 eV inside the conduction band. The energy of so spread an electron depends on the cell. At its one k-point, the perfect crystal's lowest empty level lies 0.37 eV above the conduction-band bottom, and the electron gains up to 0.12 eV by exchange with itself.", "A shallow level's depth isn't the hybrid's own, since the model takes the mass and permittivity that the study in r²SCAN used."]}, "run_times": ["HSE06 single point, with a search for lower states, in our DFT code (54 atoms): 236 s on 8 vCPUs (AMD EPYC).", "HSE06 relaxation, with a search for lower states, in our DFT code, 3 runs (54 to 55 atoms): 85 to 508 s each on 8 vCPUs (AMD EPYC).", "HSE06 band edges of the host in our DFT code (2 atoms): 5 s on 16 vCPUs (AMD EPYC).", "DD-RSH-CAM single point, with a search for lower states, in our DFT code (54 atoms): 211 s on 8 vCPUs (AMD EPYC).", "DD-RSH-CAM relaxation, with a search for lower states, in our DFT code, 3 runs (54 to 55 atoms): 161 to 680 s each on 8 vCPUs (AMD EPYC, Intel Xeon).", "DD-RSH-CAM band edges of the host in our DFT code (2 atoms): 6 s on 16 vCPUs (AMD EPYC).", "HSE06 single point of a reference in our DFT code (2 atoms): 17 s on 8 vCPUs (AMD EPYC).", "r²SCAN+rVV10 single point, with a search for lower states, in our DFT code, 2 runs (54 to 55 atoms): 29 to 34 s each on 8 vCPUs (AMD EPYC).", "r²SCAN+rVV10 single point of a reference in our DFT code (2 atoms): 8 s on 8 vCPUs (Intel Xeon)."]}